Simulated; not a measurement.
{"formula": "MnAlO(PO4)", "space_group": "P2_1/c", "property": "relaxed structure and formation energy", "method": {"name": "r²SCAN+U (U = 1.7 eV on Mn)", "program": "dft", "known_error": "On oxides and halides with a U in our tests, it missed measured formation enthalpies by 0.03 eV per atom and volumes by 1% on average. Its competing phases and elements may have used any of our builds. Put on one zero, their energies agreed within 0.13 meV per atom in nine of ten, but about one magnetic run in fifty ended in another state."}, "notes": ["A learned potential took the relaxation's first steps, and DFT finished it. No distortion of lower symmetry was looked for, except any that an order of spins or orbitals brings, so the crystal may be unstable against one.", "The hull is built from a list of measured and predicted phases of these elements, in the same method. Most of those were relaxed by a learned potential and then loosely by DFT, which in a few left the potential's cell as it was.", "The energies of the metals with a U, and of O₂, F₂ and Cl₂, each have a shift that is fitted to measured formation enthalpies.", "A label such as O1 counts that element's sites, in the structure's order.", "Our list of phases has no other structure of this formula, so none was compared.", "In our tests on oxides of divalent Mn or Ni, the gap in r²SCAN with a U was mostly too narrow, by up to 1.8 eV.", "r²SCAN+U can choose the wrong magnetic order, or give one to a crystal that really has none."], "values": {"formation_energy_eV_per_atom": -2.773, "energy_above_hull_meV_per_atom": 0, "band_gap_eV": 3.82, "gap_is_direct": true, "least_direct_gap_eV": 3.82, "density_g_per_cm3": 3.05, "volume_Å3_per_atom": 13.11, "magnetic_order": "antiferromagnetic", "kind_of_order_is_decided_in_this_method": true, "net_moment_μB_per_formula_unit": 0.0, "dimensions_of_bonding": 3, "is_polar": false, "nearest_neighbours_Å": {"P–O": 1.53, "Al–O": 1.74, "Mn–O": 2.13}, "neighbours": {"Mn": "5 O at 2.13 to 2.18 Å", "Al": "4 O (2 at 1.74, 1 at 1.75 and 1 at 1.77 Å) [AlO₄ tetrahedron, angles 107 to 114°]", "P": "4 O (1 at 1.53 and 3 at 1.54 Å)", "O1 and O2": "1 P at 1.54 Å and 2 Mn at 2.13 to 2.18 Å", "O3": "2 Al at 1.74 Å (134° apart) and 1 Mn at 2.14 Å", "O4 and O5": "1 P at 1.53 to 1.54 Å and 1 Al at 1.75 to 1.77 Å (P–O–Al 138 to 142°)"}, "shortest_distances_of_other_pairs_Å": {"Mn–Al": 3.16, "Al–Al": 3.21, "Mn–Mn": 3.33}, "lowest_mixture_of_other_formulas": [{"formula": "Mn3(PO4)2", "space_group": "P2_1/c", "share_of_atoms": 0.542, "formation_energy_eV_per_atom": -2.431, "structure_is_from": "the Materials Project"}, {"formula": "AlPO4", "space_group": "P3_221", "share_of_atoms": 0.25, "formation_energy_eV_per_atom": -2.959, "structure_is_from": "the Materials Project"}, {"formula": "Al2O3", "space_group": "R-3c", "share_of_atoms": 0.208, "formation_energy_eV_per_atom": -3.397, "structure_is_from": "the Materials Project"}], "energy_above_that_mixture_meV_per_atom": -9}, "structure": {"cell": {"a": 7.203, "b": 10.587, "c": 5.548, "beta": 97.37}, "sites": [["Mn", "4e", 0.0172, 0.1446, 0.1201], ["Al", "4e", 0.3586, 0.1739, 0.5715], ["P", "4e", 0.2256, 0.5955, 0.9237], ["O", "4e", 0.092, 0.6801, 0.0472], ["O", "4e", 0.1247, 0.5448, 0.6819], ["O", "4e", 0.2689, 0.2319, 0.2857], ["O", "4e", 0.2852, 0.0157, 0.5945], ["O", "4e", 0.3968, 0.6729, 0.8767]], "relaxed_in": "r²SCAN+U (U = 1.7 eV on Mn)", "before_relaxation": {"source": "a guess, made by putting other elements into another crystal's structure, and relaxing or resizing it with learned potentials", "space_group": "P2_1/c", "cell": {"a": 7.225, "b": 10.622, "c": 5.572, "beta": 97.94}, "sites": [["Mn", "4e", 0.0142, 0.1438, 0.1239], ["Al", "4e", 0.358, 0.1741, 0.5592], ["P", "4e", 0.2222, 0.5953, 0.9224], ["O", "4e", 0.0943, 0.6815, 0.0472], ["O", "4e", 0.1201, 0.5476, 0.6799], ["O", "4e", 0.2724, 0.2281, 0.2684], ["O", "4e", 0.2747, 0.0192, 0.5867], ["O", "4e", 0.3978, 0.6677, 0.8811]]}}, "notes_on_the_results": {"notes": ["Through its 5 O, Mn shares an edge with 1 Mn, and corners with 2 Mn (Mn–O–Mn 112°), 2 Al and 4 P. Through its 4 O, Al shares corners with 2 Mn, 2 Al (Al–O–Al 134°) and 2 P. Through its 4 O, P shares corners with 4 Mn and 2 Al.", "The formation energy is relative to Mn's fitted energy, fcc Al, black P (measured enthalpies usually start from red P or else from white P, which lies higher) and O₂'s fitted energy.", "The relaxed crystal is itself among the listed phases, one built by analogy with a form of FeAlPO₅.", "Occupations of the d shells' natural orbitals, out of 1 for each spin, with U = 1.7 eV on Mn: Mn, majority 1.00 × 2, 0.99 × 3 and minority 0.09, 0.06, 0.03, 0.02 × 2.", "The band gap is direct, at Γ."]}, "run_times": {"relaxation_and_ground_state": ["The learned potential PET-OMat, first guess at the structure, which DFT may not use (32 atoms): 8 s on 4 vCPUs (Intel Xeon).", "r²SCAN+U single point, 19 runs (spin-polarised): from 9 s (32 atoms, 24 k-points, light settings) to 71 s (32 atoms, 108 k-points) on 16 vCPUs (AMD EPYC), summing to 6.8 min.", "r²SCAN+U relaxation (32 atoms, 24 k-points, spin-polarised, 6 steps): 30 s on 16 vCPUs (AMD EPYC).", "r²SCAN+U single point with band energies, 2 runs (32 atoms, 108 k-points, spin-polarised): 47 s (bands at 86 k-points) and 51 s (bands at 7 k-points) on 16 vCPUs (AMD EPYC).", "Together these used 2.4 vCPU-hours."]}}